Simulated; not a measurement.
{"formula": "CdZnSe2", "space_group": "P3m1", "property": "point defect", "of": {"defect": "Cd on Zn's site"}, "method": {"name": "DD-RSH-CAM supercell at one k-point, with the atoms held where r²SCAN+rVV10 left them after a search in PBEsol, and corrected for its size", "program": "VASP 6.6.1, with our DFT code for the band gap and the permittivities, and pydefect 0.10.1 for the correction"}, "notes": ["Charges from +2 to −2 were calculated, in a supercell of 48 atoms whose images lie 10.7 Å apart. There, at one mean-value k-point, away from Γ, VASP relaxed 15 defect structures with PBEsol, and then, with r²SCAN+rVV10, the best at each charge that the defect held. A relaxation stops, often at its first step in the second functional, once it is predicted to gain under 4 meV more in the first or 8 meV in the second, and that gain is counted. One that runs out of steps may have up to 50 meV left. The size correction (after Kumagai and Oba) uses a static permittivity of 9.5 to 9.7 by axis.", "An electron that might trap itself beside it wasn't sought. Only the nearest neighbours are listed, so longer bonds may be left out.", "The remaining notes are on the crystal's structure and ground state.", "The gap in r²SCAN+rVV10 is typically 20 to 30% too narrow, by our tests."], "values": {"host_band_gap_eV": 2.31, "stable_charges": [0], "transition_levels": []}, "structure": {"cell": {"a": 4.13, "c": 6.857}, "sites": [["Cd", "1a", 0, 0, 0], ["Zn", "1b", "1/3", "2/3", 0.492], ["Se", "1a", 0, 0, 0.3836], ["Se", "1b", "1/3", "2/3", 0.8476]], "relaxed_in": "r²SCAN+rVV10", "starting_structure": "a calculated one from the Open Quantum Materials Database"}, "ground_state": {"method": "r²SCAN+rVV10", "program": "our DFT code", "energy_above_hull_meV_per_atom": 29, "magnetic_order": "none"}, "notes_on_the_results": {"notes": ["VASP then ran DD-RSH-CAM on one of the defect's structures and on the perfect cell, with the atoms held. Those are the states that were stable in r²SCAN or might become so, and the hybrid hasn't tested any other charge. The valence-band top is the perfect cell's highest level, moved by r²SCAN's step from its k-point to the true top, and the gap of 2.3 eV is DD-RSH-CAM's by our DFT code. DD-RSH-CAM's share of exact exchange falls from 100% at short range to 16% at long range, which is the inverse of the crystal's electronic permittivity, and is half way between at 0.4 Å.", "The defect is neutral at every Fermi level, with no level found in the gap. No positive state was found to be stable in the gap. No negative state was found to be stable in the gap.", "Counting from the valence-band top, the study from r²SCAN+rVV10's energies, in HSE06's gap of 1.8 eV, has no level in the gap.", "At a charge of 0, it has 4 Se at 2.60 to 2.65 Å, where Zn had 4 Se at 2.44 to 2.50 Å.", "The remaining notes are on the crystal's structure and ground state.", "Another structure of this formula, one built by analogy in space group I-42d, lies 25 meV per atom below the crystal."], "on_the_method": {"known_error": "This sort of defect wasn't checked systematically, but donors' levels deeper than 0.1 eV were 0.4 eV from measured ones on average, and anion vacancies' 0.2 eV."}}, "run_times": {"this_property": ["Our DFT code, r²SCAN DFPT permittivity and Born charges with their ground state (4 atoms, 288 k-points, 1,125-point k-mesh for the density and further k-points of its own for the field's response): 1.7 min on 4 vCPUs (AMD EPYC).", "Our DFT code, RPA@r²SCAN dielectric matrix at one q-point with its ground state (4 atoms, 9 k-points, 909 empty bands, 150 eV screening cutoff): 12 s on 16 vCPUs (Intel Xeon).", "Our DFT code, DD-RSH-CAM single point (4 atoms, 196 k-points): 39 s on 16 vCPUs (Intel Xeon).", "Our DFT code, r²SCAN single point, 2 runs (4 atoms): 5 s (144 k-points) and 8 s (450 k-points) on 4 vCPUs (AMD EPYC).", "Our DFT code, r²SCAN single point with band energies, 2 runs (4 atoms, 144 k-points): 7 s (bands at 4 k-points) and 10 s (bands at 82 k-points) on 4 vCPUs (AMD EPYC).", "Our DFT code, HSE06 single point (4 atoms, 196 k-points): 22 s on 16 vCPUs (Intel Xeon).", "Our DFT code, r²SCAN single point with band energies (4 atoms, 240 k-points, bands at 4 k-points): 9 s on 4 vCPUs (Intel Xeon).", "Our DFT code, r²SCAN DFPT Γ-point phonons, permittivity and Born charges with their ground state (4 atoms, 288 k-points, 648-point k-mesh for the density and further k-points of its own for the field's response): 41 s on 16 vCPUs (Intel Xeon).", "pydefect, finite-size charge corrections, 12 runs: 2 to 3 s each on 4 vCPUs, summing to 27 s.", "Its runs, timed or not, include those on the perfect crystal, and the semilocal search for the defect's structures."]}}